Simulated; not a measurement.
{"material": "amorphous SiO₂/largely crystalline HfO₂ with an oxide layer of 75% W and 25% Pb", "family": "dipole layers between amorphous silica and largely crystalline hafnia", "design": {"dopant": "Pb", "codopant": "W", "share": 75}, "added_cations_1e14_per_cm2": {"Pb": 1.81, "W": 5.44}, "method": "Learned potentials made this structure. NEP89 quenched the two films, and PET-MAD relaxed them, and then, with every mass set to 25 u, melted the middle of the stack at 5000 K, held it at 3200 K for 4.5 ps, cooled it to 1400 K in 9 ps and then to 100 K, and relaxed it. r²SCAN at 500 eV (PAW, Γ point, dipole correction) then relaxed it for up to 12 steps, towards 0.12 eV/Å. Atoms tagged 0 stayed where the potentials put them, and those tagged 2 moved as one body. The undoped stacks' and crystalline oxides' values were calculated beforehand in the DFT code, with the same PAW files. A threshold shift is the vacuum step of a blank, which is the same stack with a layer of HfO₂, less this stack's.", "check_against_measurements": "This method missed its check: for six elements, differences between mean shifts were 0.32 V off, where 0.25 was allowed and predicting no change gives 0.44. That supports a large change's direction, and not its size. The other quantities are unchecked. No measured shift was compared for Pb. No measured shift was compared for W.", "limits": "There is no silicon channel, gate metal or fixed charge, and the layer was put at the interface by hand. The potentials have no explicit long-range electrostatics. PET-MAD's energies favour large dipoles more than r²SCAN's do, so it probably exaggerates differences between layers. The slab's free faces can set its gap. The melt's height is fixed by an assumed volume for each oxide, which the added thickness mostly repeats.", "note": "This is one small glass. Its step scatters from glass to glass by 0.6 to 1.2 V, depending on the layer, so only the mean of many is a prediction. A state's shares are as the DFT code divides it among the atoms, and another division would give other shares.", "zero_of_the_shifts": "The blank only adds HfO₂ to HfO₂, which should shift nothing, yet its vacuum step lies 0.26 ± 0.05 V from that of the stack with no layer, for an unknown cause. So the zero of these shifts is unsure by about that much, and those from the blank were mostly more negative than the measured ones.", "threshold_shift_of_all_cells_V": {"mean": -0.523, "standard_error": 0.065, "cells": 128, "mean_from_the_stack_with_no_layer": -0.258}, "r2SCAN": {"vacuum_step_hafnia_less_silica_eV": -2.261, "slab_gap_eV": 1.001, "highest_filled_state_shares": {"O": 0.94, "Si": 0.06, "Hf": 0.0, "W": 0.0, "Pb": 0.0}, "lowest_empty_state_shares": {"O": 0.39, "Si": 0.01, "Hf": 0.03, "W": 0.56, "Pb": 0.0}, "threshold_shift_V": 0.833, "largest_force_left_eV_per_angstrom": 0.101, "dopants": {"Pb": {"effective_coordination_number": 4.2, "oxygen_bond_angstrom": 2.411, "share_of_its_oxygens_on_Si": 0.0, "share_of_its_oxygens_on_Hf": 0.25}, "W": {"effective_coordination_number": 4.27, "oxygen_bond_angstrom": 1.817, "share_of_its_oxygens_on_Si": 0.08, "share_of_its_oxygens_on_Hf": 0.54}}, "Si_O_Si_bridges": 46, "oxygens_on_one_Si": 4, "O_O_bonds": 0}, "structure_from_the_learned_potentials": {"cell_angstrom": [10.5, 10.5, 31.0], "elements": "O Si Si Si O O O Si O O O Si Si O Si O Si Si Si O Si O O Si O O O Si Si O O O O O Si O O Si O O Si O O O O Si O O Si O O O O Si O Si O O O Si Si O O Si O O O O O O O O O O O O O O O Hf O O O Hf O O O Hf O O Hf O Hf O O O O Hf O O O Hf O O Hf O O Hf Hf Hf O O O Hf O Hf O O O O O Hf Hf Hf Hf O O O Hf Hf O O Hf O O O Hf Hf Hf O Hf O O O W O O O Pb W O O W O W O O Pb O O O O O O O O O O W O O W", "tags": "0011110000011011100100011010011000111010011111001101010011111000110111101221211111121212122121112112222112212112212122121212211112221222112122211111111111111111111111111111", "positions_angstrom": [[3.377, 3.662, 6.081], [4.443, 4.417, 7.065], [7.156, 6.565, 9.234], [4.004, 2.121, 11.742], [7.709, 6.907, 12.398], [1.438, 6.397, 12.256], [4.053, 10.207, 8.53], [3.452, 9.07, 7.527], [10.32, 10.194, 5.894], [0.429, 7.787, 7.178], [9.6, 4.135, 7.392], [3.767, 8.655, 12.06], [4.943, 10.238, 9.88], [0.727, 4.237, 5.437], [4.831, 3.986, 13.423], [4.423, 0.911, 10.828], [0.971, 7.756, 11.515], [1.226, 7.245, 8.526], [0.24, 4.218, 8.511], [3.382, 4.696, 13.241], [5.361, 7.169, 7.009], [0.87, 9.965, 8.349], [9.397, 2.346, 5.404], [8.451, 8.065, 11.519], [0.794, 1.275, 10.161], [4.699, 8.564, 6.623], [8.194, 1.8, 11.005], [9.644, 3.925, 5.806], [10.428, 0.563, 9.024], [2.143, 8.877, 11.878], [9.124, 10.339, 9.603], [4.219, 6.012, 6.942], [7.773, 5.666, 8.037], [6.551, 6.678, 6.017], [1.293, 2.464, 11.142], [4.38, 3.512, 11.037], [9.848, 3.691, 9.787], [0.819, 9.331, 6.849], [4.793, 2.358, 13.144], [2.749, 7.837, 8.364], [1.814, 3.294, 6.284], [8.23, 7.576, 9.962], [2.436, 1.877, 12.129], [4.272, 9.781, 13.2], [6.031, 4.889, 12.884], [2.801, 6.206, 13.136], [6.019, 4.172, 6.672], [0.948, 5.666, 8.622], [7.881, 0.253, 10.532], [6.518, 0.068, 9.671], [9.992, 1.498, 7.771], [9.993, 8.192, 12.078], [1.41, 1.772, 5.873], [3.448, 4.448, 10.026], [2.364, 9.515, 6.398], [7.235, 5.285, 6.527], [4.008, 7.229, 12.736], [1.961, 3.677, 10.327], [0.694, 7.768, 9.95], [9.152, 3.145, 11.157], [7.169, 5.435, 11.911], [4.112, 3.984, 8.59], [5.928, 7.349, 8.537], [10.37, 1.303, 6.19], [6.608, 5.596, 10.403], [10.474, 2.778, 12.063], [1.483, 3.366, 7.882], [7.856, 9.595, 11.706], [4.68, 8.893, 10.761], [8.341, 4.322, 11.855], [3.369, 5.949, 10.391], [8.346, 4.826, 5.411], [2.962, 1.719, 19.743], [3.408, 5.292, 23.779], [10.407, 0.041, 23.776], [8.572, 1.317, 21.996], [6.906, 7.819, 23.588], [3.43, 4.196, 20.05], [6.393, 1.725, 19.429], [3.554, 8.181, 21.486], [5.039, 6.593, 21.991], [1.793, 1.481, 21.936], [6.86, 5.71, 16.291], [10.408, 3.818, 25.164], [1.436, 9.183, 21.642], [8.656, 2.524, 25.536], [6.547, 2.869, 16.952], [1.657, 1.155, 24.058], [0.031, 1.466, 19.922], [5.156, 7.777, 25.544], [3.408, 3.816, 25.161], [8.703, 6.707, 22.025], [5.159, 1.154, 24.058], [3.177, 9.447, 19.826], [1.781, 6.625, 21.887], [0.544, 9.527, 18.839], [3.406, 2.565, 23.575], [2.058, 5.893, 16.353], [5.066, 1.373, 21.914], [1.661, 4.964, 25.595], [3.407, 0.038, 23.773], [8.657, 6.41, 24.076], [1.656, 2.524, 25.529], [6.829, 6.756, 20.039], [1.74, 5.66, 20.125], [8.658, 10.221, 25.592], [10.408, 5.294, 23.783], [7.084, 8.088, 21.537], [10.406, 9.074, 25.171], [1.562, 0.136, 20.318], [0.942, 4.1, 20.95], [5.157, 2.523, 25.53], [10.4, 2.569, 23.577], [7.145, 6.796, 18.062], [5.158, 4.963, 25.594], [10.254, 7.897, 21.441], [10.398, 7.821, 23.59], [8.655, 7.778, 25.55], [7.283, 0.143, 17.384], [6.906, 2.567, 23.576], [5.443, 3.835, 21.468], [8.657, 1.157, 24.061], [6.947, 2.368, 21.38], [5.16, 6.406, 24.072], [6.909, 3.816, 25.164], [8.723, 9.068, 21.014], [5.332, 9.044, 21.407], [10.062, 1.712, 15.109], [3.856, 8.634, 18.135], [3.407, 9.072, 25.168], [6.909, 5.292, 23.78], [1.658, 10.219, 25.589], [10.088, 2.713, 21.416], [5.156, 10.219, 25.59], [1.655, 7.778, 25.542], [8.659, 4.965, 25.596], [5.16, 5.449, 20.348], [3.612, 2.628, 21.528], [6.908, 9.072, 25.17], [8.413, 3.598, 20.862], [1.658, 6.407, 24.072], [6.908, 0.039, 23.776], [3.405, 7.817, 23.587], [0.289, 6.985, 19.638], [4.026, 10.401, 14.92], [4.061, 5.495, 16.813], [5.665, 7.946, 17.852], [2.456, 0.69, 14.947], [9.685, 1.068, 17.822], [5.984, 1.211, 17.735], [1.285, 4.211, 15.501], [4.561, 0.117, 17.99], [0.104, 8.115, 17.644], [0.147, 6.476, 16.789], [10.104, 3.48, 15.568], [6.017, 4.968, 18.538], [3.85, 9.02, 15.991], [0.397, 10.4, 14.166], [9.529, 3.419, 17.245], [5.133, 3.946, 15.015], [2.376, 6.688, 14.627], [5.282, 0.914, 15.631], [4.165, 2.94, 17.497], [8.988, 4.39, 14.648], [2.14, 7.669, 17.575], [1.803, 4.616, 18.182], [0.077, 9.207, 16.237], [8.797, 7.937, 17.971], [2.636, 2.971, 18.381], [1.553, 1.929, 17.503], [3.628, 6.867, 19.813], [5.601, 4.497, 16.682]]}, "structure_after_r2SCAN": {"cell_angstrom": [10.5, 10.5, 31.0], "elements": "O Si Si Si O O O Si O O O Si Si O Si O Si Si Si O Si O O Si O O O Si Si O O O O O Si O O Si O O Si O O O O Si O O Si O O O O Si O Si O O O Si Si O O Si O O O O O O O O O O O O O O O Hf O O O Hf O O O Hf O O Hf O Hf O O O O Hf O O O Hf O O Hf O O Hf Hf Hf O O O Hf O Hf O O O O O Hf Hf Hf Hf O O O Hf Hf O O Hf O O O Hf Hf Hf O Hf O O O W O O O Pb W O O W O W O O Pb O O O O O O O O O O W O O W", "tags": "0011110000011011100100011010011000111010011111001101010011111000110111101221211111121212122121112112222112212112212122121212211112221222112122211111111111111111111111111111", "positions_angstrom": [[3.377, 3.662, 6.081], [4.443, 4.417, 7.065], [7.147, 6.558, 9.235], [3.994, 2.225, 11.771], [7.695, 6.924, 12.409], [1.412, 6.454, 12.34], [4.053, 10.207, 8.53], [3.452, 9.07, 7.527], [10.32, 10.194, 5.894], [0.429, 7.787, 7.178], [9.6, 4.135, 7.392], [3.681, 8.76, 12.176], [4.897, 10.301, 9.916], [0.727, 4.237, 5.437], [4.815, 4.079, 13.526], [4.438, 1.041, 10.822], [0.948, 7.784, 11.53], [1.226, 7.245, 8.526], [0.24, 4.218, 8.511], [3.368, 4.806, 13.418], [5.361, 7.169, 7.009], [0.87, 9.965, 8.349], [9.397, 2.346, 5.404], [8.426, 8.079, 11.513], [0.793, 1.282, 10.164], [4.699, 8.564, 6.623], [8.173, 1.813, 11.01], [9.644, 3.925, 5.806], [10.428, 0.563, 9.024], [2.067, 8.943, 11.936], [9.113, 10.356, 9.609], [4.219, 6.012, 6.942], [7.773, 5.666, 8.037], [6.551, 6.678, 6.017], [1.284, 2.482, 11.139], [4.347, 3.628, 11.091], [9.821, 3.714, 9.788], [0.819, 9.331, 6.849], [4.749, 2.466, 13.206], [2.749, 7.837, 8.364], [1.814, 3.294, 6.284], [8.212, 7.582, 9.964], [2.433, 1.934, 12.146], [4.131, 9.878, 13.359], [6.017, 4.954, 12.948], [2.724, 6.289, 13.29], [6.019, 4.172, 6.672], [0.948, 5.666, 8.622], [7.862, 0.267, 10.53], [6.485, 0.066, 9.697], [9.992, 1.498, 7.771], [9.962, 8.209, 12.071], [1.41, 1.772, 5.873], [3.425, 4.506, 10.014], [2.364, 9.515, 6.398], [7.235, 5.285, 6.527], [3.907, 7.342, 12.893], [1.944, 3.695, 10.318], [0.7, 7.764, 9.962], [9.131, 3.16, 11.156], [7.153, 5.448, 11.932], [4.112, 3.984, 8.59], [5.928, 7.349, 8.537], [10.37, 1.303, 6.19], [6.607, 5.597, 10.419], [10.456, 2.788, 12.056], [1.483, 3.366, 7.882], [7.838, 9.61, 11.709], [4.602, 9.016, 10.888], [8.317, 4.322, 11.897], [3.318, 6.004, 10.356], [8.346, 4.826, 5.411], [2.792, 1.755, 20.047], [3.226, 5.28, 24.101], [10.225, 0.028, 24.098], [8.385, 1.309, 22.319], [6.725, 7.807, 23.91], [3.218, 4.194, 20.39], [6.218, 1.745, 19.688], [3.383, 8.171, 21.789], [4.863, 6.568, 22.305], [1.617, 1.479, 22.255], [6.683, 5.814, 16.567], [10.226, 3.806, 25.486], [1.261, 9.183, 21.931], [8.474, 2.512, 25.858], [6.355, 2.945, 17.21], [1.476, 1.142, 24.38], [-0.159, 1.435, 20.257], [4.975, 7.764, 25.866], [3.226, 3.804, 25.483], [8.526, 6.695, 22.34], [4.977, 1.141, 24.38], [3.03, 9.456, 20.118], [1.556, 6.594, 22.206], [0.411, 9.575, 19.107], [3.224, 2.553, 23.897], [1.868, 5.972, 16.525], [4.891, 1.361, 22.233], [1.48, 4.952, 25.917], [3.226, 0.026, 24.095], [8.476, 6.398, 24.398], [1.475, 2.512, 25.851], [6.628, 6.759, 20.332], [1.538, 5.694, 20.41], [8.476, 10.208, 25.914], [10.226, 5.282, 24.105], [6.902, 8.06, 21.859], [10.225, 9.061, 25.493], [1.41, 0.147, 20.614], [0.697, 4.098, 21.137], [4.976, 2.51, 25.852], [10.218, 2.557, 23.899], [6.907, 6.857, 18.355], [4.976, 4.951, 25.916], [10.074, 7.897, 21.766], [10.217, 7.808, 23.912], [8.473, 7.765, 25.872], [7.054, 0.23, 17.573], [6.724, 2.555, 23.898], [5.276, 3.816, 21.728], [8.475, 1.145, 24.383], [6.777, 2.354, 21.677], [4.978, 6.393, 24.394], [6.727, 3.804, 25.486], [8.532, 9.058, 21.352], [5.151, 9.029, 21.748], [9.886, 1.726, 15.414], [3.645, 8.767, 18.345], [3.226, 9.06, 25.49], [6.728, 5.28, 24.102], [1.477, 10.207, 25.911], [9.915, 2.694, 21.733], [4.975, 10.207, 25.912], [1.473, 7.765, 25.864], [8.478, 4.953, 25.918], [4.965, 5.457, 20.634], [3.45, 2.616, 21.846], [6.726, 9.059, 25.492], [8.236, 3.575, 21.169], [1.476, 6.394, 24.394], [6.727, 0.027, 24.098], [3.224, 7.805, 23.909], [0.117, 7.042, 19.924], [3.804, 10.489, 15.075], [3.865, 5.521, 16.894], [5.431, 8.022, 18.162], [2.206, 0.728, 15.077], [9.505, 1.116, 18.137], [5.778, 1.304, 17.981], [1.058, 4.281, 15.748], [4.335, 0.22, 18.222], [-0.094, 8.142, 17.945], [-0.038, 6.535, 17.047], [9.898, 3.503, 15.84], [5.729, 5.062, 18.755], [3.641, 9.134, 16.19], [0.124, 10.394, 14.425], [9.333, 3.484, 17.522], [5.158, 4.041, 15.138], [2.207, 6.729, 14.78], [4.998, 1.04, 15.83], [3.973, 3.002, 17.754], [8.76, 4.364, 14.901], [1.971, 7.719, 17.81], [1.725, 4.725, 18.438], [-0.158, 9.252, 16.548], [8.602, 7.961, 18.296], [2.477, 3.053, 18.703], [1.354, 2.03, 17.85], [3.416, 6.833, 20.154], [5.42, 4.571, 16.856]]}, "run_times": ["melt and quench of 2 cells with the learned potential PET-MAD, 64 runs (172 atoms): 2,232 to 5,396 s each on 4 vCPUs (AMD EPYC, Intel Xeon).", "r²SCAN relaxation, 128 runs (172 atoms): 120 to 1,000 s each on 16 vCPUs (AMD EPYC, Intel Xeon).", "HSE06 single point, 4 runs (172 atoms): 479 to 562 s each on 16 vCPUs (AMD EPYC)."]}